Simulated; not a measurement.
{"formula": "FeB2O4", "space_group": "P-1", "property": "effective masses", "method": {"name": "r²SCAN+U without spin–orbit coupling or phonons, as the bare bands' conductivity masses, averaged over each edge's carriers at 300 K", "program": "The DFT code and BoltzTraP2 26.3.1"}, "notes": ["A carrier's mass is the harmonic mean over directions.", "The distance to the next band is the least at one k-point, among the states within 0.1 eV of the edge.", "The moments are held in their order, which a real crystal may have lost at 300 K. Another order, even of nearly the same energy, can halve or double a heavy mass.", "Values are capped at 50 mₑ. A heavier mass is only rough, and the interpolation's noise can make it far too light.", "These masses can depend strongly on the U, and with the same U two codes differed by a quarter in one of our tests. Real carriers in such a crystal may hop as small polarons, which are left out.", "The remaining notes are on the crystal's structure and ground state.", "In our tests on oxides, the gap in r²SCAN with a U missed measured ones by 0.5 eV on average, and was about as often too wide as too narrow.", "r²SCAN+U can choose the wrong magnetic order, or give one to a crystal that really has none.", "With a U, an order of the d orbitals can distort a crystal far more than it really does."], "caution": "Some of these results are doubtful; see the notes after them.", "values": {"electron_mass_mₑ": "over 50", "electron_masses_by_direction_mₑ": {"at 46° from the normal to the bc plane": "over 50", "at 25° from the normal to the ab plane": "over 50", "at 27° from a": "over 50"}, "electron_density_of_states_mass_mₑ": 36, "effective_density_of_conduction_states_at_300_K_per_cm3": 5.4e+21, "distance_to_the_next_conduction_band_of_its_spin_eV": 0.0, "hole_mass_mₑ": 21, "hole_masses_by_direction_mₑ": {"at 38° from the normal to the bc plane": 9.4, "at 27° from the normal to the ab plane": 31, "at 34° from a": "over 50"}, "hole_density_of_states_mass_mₑ": 17, "effective_density_of_valence_states_at_300_K_per_cm3": 1.7e+21, "distance_to_the_next_valence_band_of_its_spin_eV": 0.19}, "structure": {"cell": {"a": 4.434, "b": 5.5, "c": 5.569, "alpha": 61.46, "beta": 74.77, "gamma": 74.45}, "sites": [["Fe", "2i", 0.245, 0.3428, 0.1626], ["B", "2i", 0.1225, 0.0789, 0.797], ["B", "2i", 0.379, 0.7047, 0.4184], ["O", "2i", 0.0211, 0.7976, 0.9957], ["O", "2i", 0.038, 0.7773, 0.4403], ["O", "2i", 0.4626, 0.0532, 0.728], ["O", "2i", 0.4785, 0.5084, 0.6975]], "relaxed_in": "r²SCAN+U (U = 2.5 eV on Fe)", "starting_structure": "a calculated one from the Materials Project"}, "ground_state": {"method": "r²SCAN+U", "program": "dft", "energy_above_hull_meV_per_atom": 17, "magnetic_order": "antiferromagnetic"}, "notes_on_the_results": {"notes": ["Electrons: 54 mₑ at 46° from the normal to the bc plane, 76 at 25° from the normal to the ab plane and 230 at 27° from a, with a harmonic mean of 83. Their density-of-states mass, with all bands and valleys, is 36.1 mₑ. At the edge's own wavevector, the next band of its spin lies 0.05 eV higher. Among the states within 0.1 eV of the edge, that vertical distance falls to zero.", "Holes: 9.45 mₑ at 38° from the normal to the bc plane, 31.1 at 27° from the normal to the ab plane and 270 at 34° from a, with a harmonic mean of 21.2. Their density-of-states mass, with all bands and valleys, is 16.6 mₑ. At the edge's own wavevector, the next band of its spin lies 0.29 eV lower. Among the states within 0.1 eV of the edge, that vertical distance falls to about 0.19 eV.", "The magnetic cell is twice as large as the crystal's primitive cell. That folds the bands, so the next band can be the same one, brought from another wavevector.", "The remaining notes are on the crystal's structure and ground state.", "The crystal's relaxation began in space group C2/c with 14 atoms in the primitive cell, and didn't keep that symmetry.", "Against the structure on which the magnetic orders were first compared, the lowest one's relaxation strains the crystal by up to 1.3% and shifts atoms by up to 0.05 Å."], "on_the_method": {"known_error": "We have no test on magnets or on bands as narrow as its electrons' and holes', whose masses depend strongly on the functional and the U, and whose real carriers often hop as small polarons."}}, "run_times": {"this_property": ["r²SCAN+U single point with band energies, 5 runs (28 atoms, 192 k-points, spin-polarised): from 72 s (bands at 100 k-points) to 2.1 min (bands at 141 k-points) on 16 vCPUs, summing to 8.6 min.", "BoltzTraP2, band interpolation and Boltzmann transport (28 atoms, 12 bands, 201 irreducible k-points): 10 s on 4 vCPUs (AMD EPYC).", "Together these used 2.3 vCPU-hours."]}}